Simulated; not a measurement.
{"formula": "KSb", "space_group": "P2_1/c", "property": "the band gap in LAK, TASK, mTASK or HLE17, semilocal stand-ins for a hybrid", "method": {"name": "a meta-GGA made for gaps, starting from the crystal as relaxed in r²SCAN+rVV10", "program": "VASP 6.6.1", "settings": {"functional": "TASK"}, "run_in": "TASK", "in_general": "Each meta-GGA is self-consistent on the ground state's structure and magnetic order, without spin–orbit coupling. In our tests against measured gaps, mean errors for s–p semiconductors and wide-gap insulators were: TASK +0.1 and −0.5 eV, mTASK +0.4 and +0.5, LAK −0.2 and −2.4, HLE17 −0.3 and −1.7, and r²SCAN −0.6 and −2.5. All were low for oxides with empty d shells, and TASK averaged −0.7 in oxides and fluorides. VASP gives the levels, and our own scripts find the band edges. Any check in GPAW calls Libxc through a wrapper of our own for LAK and HLE17, and makes some of its PAW files afresh.", "caveats": ["Where Na or a heavier alkali is a main cation, and any other metal is Bi or of groups 1 and 2, TASK can make a gap far too wide."]}, "notes": ["Where Na or a heavier alkali is a main cation, and any other metal is Bi or of groups 1 and 2, TASK can make a gap far too wide. TASK gives CsK₂Sb 2.9 eV, for a measured 1.2 (as quoted by Aryal et al., 2025). In our 19 such crystals to which r²SCAN gives under 3.5 eV, TASK lay 1.1 eV over HSE06 on average, though HSE06 may itself be too low."], "structure": {"cell": {"a": 7.149, "b": 6.932, "c": 13.352, "beta": 115.02}, "sites": [["K", "4e", 0.2205, 0.0992, 0.3313], ["K", "4e", 0.2403, 0.6675, 0.5325], ["Sb", "4e", 0.3175, 0.1677, 0.6217], ["Sb", "4e", 0.3207, 0.5995, 0.2869]], "relaxed_in": "r²SCAN+rVV10", "starting_structure": "a measured one from the Crystallography Open Database"}, "values": {"band_gap_in_TASK_in_eV": 1.49, "excess_of_the_least_direct_gap_over_the_band_gap_in_TASK_in_eV": 0.01}, "notes_on_the_results": {"notes": ["Band gap in TASK, by VASP, on the structure that r²SCAN+rVV10 gave: 1.49 eV, indirect, from Γ to a point near k = (0.21, 0, −0.02). At their nearest, the two edges' k-points lie 0.20 Å⁻¹ apart. The least direct gap is 1.51 eV, at a point near k = (0.21, 0, −0.02). Here k is in the reciprocal axes of the conventional cell.", "Band gap in r²SCAN+rVV10 itself, by our DFT code in the ground state: 0.94 eV, indirect, from a point near k = (0.12, 0, 0.25) to a point near k = (0.25, 0, −0.06)."]}, "run_times": {"this_calculation": ["VASP, TASK ground state and band-edge search (16 atoms, 36 k-points): 15 min on 16 vCPUs (AMD EPYC)."]}}